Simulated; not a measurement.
{"formula": "NaFeCl14", "space_group": "P1", "property": "orbital make-up of the electronic states", "method": {"name": "r²SCAN+rVV10, with Löwdin's projections of the states", "program": "our DFT code", "known_error": "In our tests on 61 crystals, our DFT code and VASP agreed within 0.05 eV on a centre and 1 point on a share nine times in ten, but another choice of orbitals often changes a share by 10 to 60% of itself, and typically moves a centre by 0.1 eV, or by 0.3 for an early metal's d and 0.7 for a metal's p."}, "notes": ["Our DFT code projects the states on free atoms' orbitals, made orthogonal by Löwdin's method, and our own script averages over energy, so counts and shares are approximate.", "A shell's centre is the mean energy of the middle 80% of its filled states, over all its element's atoms, and its marks are the means around their 10% and 90% points. Its count includes its share of the bonds, so a formally empty shell has one too.", "Energies are from the valence-band top, and states are counted down to −12 eV, or −17 for Cl 3p. A shell may have gaps between its marks, so its centre is a mean and needn't be a level. Weight in a distant band can pull a mark far out, and the centre too.", "The shares of the highest filled and the lowest empty state are means over any states that are degenerate with them. Those within 0.3 eV can differ, since a flatter band nearby can outweigh that state.", "The rest of the states lies in shells that aren't named, such as most elements' outer s, or in no orbital, as between the atoms. Most metals' empty p shells aren't projected on, so their neighbours' counts and shares take in part of that weight.", "The remaining notes are on the crystal's structure and ground state.", "Without a U, the gap in r²SCAN+rVV10 of a compound with moments on an open d shell can be several times too narrow.", "r²SCAN+rVV10 can choose the wrong magnetic order, or give one to a crystal that really has none."], "caution": "The crystal's structure or ground state is in some doubt; see the notes after the results.", "values": {"filled_shells": {"Fe 3d": {"electrons_per_atom": 6.0, "centre_eV": -3.99, "lower_mark_eV": -5.0, "upper_mark_eV": -1.4}, "Cl 3p": {"electrons_per_atom": 5.1, "centre_eV": -2.24, "lower_mark_eV": -5.1, "upper_mark_eV": -0.4}}, "shares_within_0.3_eV_of_the_valence_band_top_percent": {"Cl 3p": 98, "Fe 3d": 1, "the rest": 1}, "shares_within_0.3_eV_of_the_conduction_band_bottom_percent": {"Cl 3p": 66, "Fe 3d": 30, "the rest": 3}, "shares_of_the_highest_filled_state_percent": {"Cl 3p": 99, "Fe 3d": 1, "the rest": 1}, "shares_of_the_lowest_empty_state_percent": {"Cl 3p": 73, "Fe 3d": 23, "the rest": 4}}, "structure": {"cell": {"a": 5.986, "b": 8.196, "c": 9.058, "alpha": 107.84, "beta": 98.67, "gamma": 96.68}, "sites": [["Na", "1a", 0, 0, 0], ["Fe", "1a", 0.6388, 0.6753, 0.6858], ["Cl", "1a", -0.217, 0.3416, 0.5302], ["Cl", "1a", 0.3271, 0.7813, 0.0871], ["Cl", "1a", 0.3898, 0.195, 0.9743], ["Cl", "1a", -0.0303, 0.8096, 0.6643], ["Cl", "1a", 0.0333, 0.3871, 0.1067], ["Cl", "1a", 0.2011, 0.1692, 0.3337], ["Cl", "1a", 0.6267, 0.9161, 1.227], ["Cl", "1a", 0.6908, 0.1903, 0.6561], ["Cl", "1a", 0.3402, 0.5172, 0.7031], ["Cl", "1a", 0.5393, -0.0546, 0.8165], ["Cl", "1a", 0.8236, 0.6439, 0.9051], ["Cl", "1a", 0.4916, 0.6538, 0.4448], ["Cl", "1a", 0.8384, 0.5106, 0.2554], ["Cl", "1a", 1.1091, 0.0076, 0.4513]], "relaxed_in": "r²SCAN+rVV10", "starting_structure": "a calculated one from the Alexandria database"}, "ground_state": {"method": "r²SCAN+rVV10", "program": "our DFT code", "energy_above_hull_meV_per_atom": 104, "magnetic_order": "antiferromagnetic"}, "notes_on_the_results": {"notes": ["The remaining notes are on the crystal's structure and ground state.", "The crystal's relaxation moved far from the starting structure."]}, "run_times": {"this_property": ["Our DFT code, r²SCAN+rVV10 single point with density of states (32 atoms, 48 k-points, 294-point k-mesh for the density of states, spin-polarised): 8.3 min on 16 vCPUs (Intel Xeon)."]}}